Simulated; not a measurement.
{"formula": "V5Cr4Ru", "space_group": "P4/mmm", "property": "Mössbauer parameters", "of": {"nucleus": "99Ru"}, "method": {"name": "r²SCAN", "program": "dft", "known_error": "In our tests its isomer shifts missed 11 measured ones by 0.06 mm/s on average, of a range of 1.9."}, "notes": ["The parameters are for atoms at rest. Velocities are for the γ ray of 89.4 keV. The coupling is eQVzz, for the excited level's tabulated quadrupole moment Q of +231 mb (Stone, IAEA, INDC(NDS)-0833, 2021).", "The hyperfine field rests on the calculated magnetic order, leaves out its orbital and dipolar parts, which can be as large, and isn't given as a value. In our tests on two oxides, with parallel spins, it was 0.9 and 2.9 times the measured one.", "The isomer shift is against Ru metal, from the density at the nucleus by a straight line that is fitted to the measured shifts of 11 sites. Four of those are complex ions, which we calculated in salts of our own choice. We haven't compared this nucleus's calculated couplings with measured ones.", "The gradients are those of the magnetic state, whose order, uneven filling of the orbitals or slight distortion can give a site a gradient or an asymmetry that the structure's symmetry forbids.", "The remaining notes are on the crystal's structure and ground state.", "r²SCAN puts the magnetic metals Cr, Fe and Co too low in energy beside many of their compounds, so one that has been made can seem unstable, most of all where that element is among its competing phases.", "r²SCAN can give a metal moments that are too large, or that the real one lacks, and can choose the wrong order."], "caution": "The crystal's structure or ground state is in some doubt; see the notes after the results.", "structure": {"cell": {"a": 2.946, "c": 14.745}, "sites": [["V", "1a", 0, 0, 0], ["V", "2g", 0, 0, 0.199], ["V", "2g", 0, 0, 0.3958], ["Cr", "2h", 0.5, 0.5, 0.0999], ["Cr", "2h", 0.5, 0.5, 0.2992], ["Ru", "1d", 0.5, 0.5, 0.5]], "relaxed_in": "r²SCAN", "starting_structure": "a calculated one from the Open Quantum Materials Database"}, "values": {"sites": {"Ru": {"isomer_shift_mm_per_s": 0.13, "quadrupole_coupling_mm_per_s": -0.14, "Vzz_1e21_V_per_m2": -1.83, "asymmetry": 0, "Vzz_axis": "along c", "contact_hyperfine_field_T": null}}}, "ground_state": {"method": "r²SCAN", "program": "dft", "energy_above_hull_meV_per_atom": 53, "magnetic_order": "ferrimagnetic", "kind_of_order_is_decided_in_this_method": false}, "notes_on_the_results": {"notes": ["At Ru the calculation gives a contact hyperfine field of +4.4 T, counted as positive along the crystal's net spin moment.", "By Löwdin's projections, Ru's d orbitals hold 7.36 electrons, and dxy + dx²−y² − (dxz + dyz)/2 − dz² is +0.02, with z along the axis of Vzz. These counts move charge from anions to cations, so they compare only between sites with like neighbours, and to about 0.03 electron. A positive imbalance makes Vzz more positive, but uneven p orbitals, which aren't counted, often outweigh it.", "The remaining notes are on the crystal's structure and ground state.", "The magnetic order is undecided, since the lowest states are too close to rank with confidence."]}, "run_times": {"this_property": ["r²SCAN single point with electric field gradients, 2 runs (10 atoms, spin-polarised): 83 s (1,350 k-points) and 2.1 min (3,136 k-points) on 16 vCPUs (AMD EPYC).", "r²SCAN single point (10 atoms, 676 k-points, spin-polarised): 2.5 min on 4 vCPUs (AMD EPYC).", "Together these used 65 vCPU-minutes."]}}